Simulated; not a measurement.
{"formula": "Cs3PtP2", "space_group": "C2/c", "property": "optical response and colour of a metal", "method": {"name": "r²SCAN+rVV10", "program": "dft", "known_error": "In our tests on 21 metals, its reflectance near 633 nm missed the measured one by 4 percentage points in the median, but by 19 to 28 in copper, TiN and AuAl₂, and in an earlier test by 38 in VN."}, "notes": ["The spectrum is that of independent particles, without local fields or spin–orbit coupling. The free electrons' damping isn't calculated, but taken as 0.1 eV. The transitions between bands are smeared by 0.1 eV, and their lifetimes, which would smooth peaks and dips, are left out.", "A reflectance is a flat surface's at normal incidence, and the colour is that of its mirror reflection in daylight. They and ε are means over polarisations. The film is free-standing and has that mean ε, and the sunlight is AM1.5G. The sphere is far smaller than the wavelength, and a value for a range is a mean over photon energy. The dip is the lowest clear local minimum from 390 to 750 nm, and its place is only rough.", "The lowest plasmon is taken as the first energy at which ε₁ rises through zero with an ε₂ under 2, or under 5 if that zero is sharp. The strongest peak of energy loss can lie far higher."], "caution": "Some of these results are doubtful; see the notes after them.", "structure": {"cell": {"a": 10.381, "b": 10.4, "c": 7.555, "beta": 95.06}, "sites": [["Cs", "4e", 0, 0.1077, 0.25], ["Cs", "8f", 0.1651, 0.4346, 0.4705], ["Pt", "4e", 0, 0.7666, 0.25], ["P", "8f", 0.2107, 0.2374, 0.8625]], "relaxed_in": "r²SCAN+rVV10", "starting_structure": "a calculated one from the Alexandria database"}, "values": {"unscreened_plasma_energy_of_free_electrons_eV": 1.56, "least_unscreened_plasma_energy_over_polarisations_eV": 0.35, "polarisation_of_plasmon_and_onset": "in the direction in which the crystal conducts best", "lowest_plasmon_eV": 1.03, "interband_onset_eV": null, "width_of_clear_window_above_plasmon_eV": 0.0, "reflectance_percent": {"450 nm": 23, "550 nm": 30, "633 nm": 28, "650 nm": 27}, "permittivity_at_633_nm": {"ε1": 6.8, "ε2": 5.9}, "dip_in_reflectance": {"wavelength_nm": 420, "reflectance_percent": 22}, "interband_ε2": {"0.5 eV": 3.1, "0.75 eV": 0.64, "1 eV": 0.82, "1.25 eV": 1.7, "1.5 eV": 4.0, "2 eV": 6.1, "3 eV": 3.4, "5 eV": 3.7}, "colour_CIELAB": {"L*": 60, "a*": -3, "b*": 9, "C*": 9}, "sunlight_absorbed_by_an_opaque_piece_percent": 73, "daylight_through_a_10_nm_film_percent": 60, "width_of_hyperbolic_range_eV": 0.68, "absorption_of_a_small_sphere_in_water_um2_per_um3": {"400 to 700 nm": 10, "700 to 1350 nm": 4.7}, "mean_interband_ε2_from_800_to_2500_nm": 1.6}, "ground_state": {"method": "r²SCAN+rVV10", "program": "dft", "energy_above_hull_meV_per_atom": 40, "magnetic_order": "none"}, "notes_on_the_results": {"notes": ["The free electrons' plasma energy is 1.56 eV (2.6 at 39° from a, 0.5 at 34° from c and 0.4 along b). The plasmon is given for light polarised in the direction in which the crystal conducts best. With the transitions between bands, the lowest plasmon lies at 1.03 eV, where that polarisation's ε₁ rises through zero and ε₂, with the free electrons' part, is 1.7.", "Up to 8 eV, the mean ε₂ of the transitions between bands has local peaks of 6.2 at 2.0 eV and 6.9 at 3.8 eV. For light polarised in the direction in which the crystal conducts best, the ε₂ of the transitions between bands is already over 1 at 0.3 eV, the lowest energy that is looked at, so no onset is given. But it falls under 1 higher up. Counting only energies below 5 eV, it stays there longest from 0.80 eV, and that stretch ends at 1.01 eV. It is over 1 at the plasmon, so no clear window, in which it would stay under 1, opens there.", "At 633 nm, by axis, ε is 5.9 + 1.6i along b, 6.8 + 7.4i nearly perpendicular to the ab plane and 7.7 + 8.6i at 10° from a. Depending on the polarisation, the reflectance runs from 18 to 44%, a contrast of 25 points by the unrounded values.", "Between 0.5 and 5 eV, a small sphere of it in water absorbs with its most prominent peak at 0.94 eV, where its cross-section for each volume is 21 μm² per μm³ and ε is −3.5 + 1.6i for the polarisation that absorbs most. By 5 eV that cross-section has risen further, to 49. The sphere's plasmon needs ε₁ near −3.5 and a small ε₂.", "From 0.3 eV, the lowest energy that is looked at, to 0.98 eV the crystal is hyperbolic: ε₁ is negative for one polarisation and positive for another, and in both larger in size than ε₂. The loss matters least at 0.72 eV, where ε is −16 + 3.4i at 39° from a and 6.3 + 0.22i at 34° from c. Its upper end is set by the negative ε₁, and just beyond it ε is −1.5 + 1.6i at 40° from a.", "Its free electrons move almost only along one direction. Such a metal often opens a gap by a Peierls distortion, which needs a larger cell or less symmetry than the relaxation allows.", "The remaining notes are on the crystal's structure and ground state.", "The ground state's bands, in r²SCAN+rVV10, touch or overlap only slightly, and that functional can close a real gap."]}, "run_times": {"this_property": ["r²SCAN+rVV10 single point with independent-particle optics (12 atoms, 180 k-points, 45-point k-mesh for the optics, 173 bands, k·p interpolation between the k-points): 46 s on 16 vCPUs (Intel Xeon)."]}}